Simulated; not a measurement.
{"formula": "Ba6RhF", "space_group": "C2/m", "property": "plasma frequency and Fermi velocity", "method": {"name": "r²SCAN+rVV10", "program": "The DFT code and BoltzTraP2 26.3.1", "known_error": "In our tests on 28 metals, its plasma frequencies missed the measured ones by 13% in the median and were mostly too high, most of all in the magnets Fe and FeSn, at 1.7 and 2.6 times the measured."}, "notes": ["BoltzTraP2 interpolated the bands from 476 irreducible k-points. The sums over the Fermi surface are at 300 K, without spin–orbit coupling. The plasma frequency is Drude's, unscreened. All electrons are taken to have one mean free path λ, which isn't calculated. Correlations that make electrons heavier are left out.", "These are the figures of the magnetic order that is given, and can change much with that order."], "caution": "The crystal's structure or ground state is in some doubt; see the notes after the results.", "structure": {"cell": {"a": 7.704, "b": 13.195, "c": 7.678, "beta": 111.8}, "sites": [["Ba", "4i", 0.2392, 0, 0.7549], ["Ba", "8j", 0.238, 0.3483, 0.7422], ["Rh", "2a", 0, 0, 0], ["F", "2d", 0, 0.5, 0.5]], "relaxed_in": "r²SCAN+rVV10", "starting_structure": "a calculated one from the Alexandria database"}, "values": {"plasma_frequency_eV": 2.03, "rms_fermi_velocity_1e5_m_per_s": 3.31, "resistivity_times_mean_free_path_1e-16_ohm_m2": 41.6, "lowest_plasma_frequency_eV": 1.89, "highest_plasma_frequency_eV": 2.28, "resistivity_times_mean_free_path_along_best_axis_1e-16_ohm_m2": 33.9, "resistivity_times_mean_free_path_along_worst_axis_1e-16_ohm_m2": 47.1, "spin_polarisation_of_current_percent": 10}, "ground_state": {"method": "r²SCAN+rVV10", "program": "dft", "energy_above_hull_meV_per_atom": 83, "magnetic_order": "ferromagnetic"}, "notes_on_the_results": {"notes": ["The plasma frequency is 2.28 eV at 8° from the normal to the ab plane, 1.91 along b and 1.89 at 8° from a, with a root mean square of 2.03.", "The resistivity times λ is 33.9 × 10⁻¹⁶ Ω m² at 9° from the normal to the ab plane, 46.5 at 9° from a and 47.1 along b, with a harmonic mean of 41.6.", "The mean plasma frequency is 1.50 eV for the majority spin and 1.37 eV for the minority spin, which add in squares. In these sums the two spins have 0.32 and 0.33 states per eV and atom, with root-mean-square velocities of 3.49 and 3.13 × 10⁵ m/s. With one relaxation time, the current's spin polarisation is 10%, in favour of the majority spin.", "The remaining notes are on the crystal's structure and ground state.", "DFT often gives a metal weak moments that the real one lacks, so this one's may not be real."]}, "run_times": {"this_property": ["r²SCAN+rVV10 single point with band energies, 5 runs (8 atoms, 256 k-points, spin-polarised): from 47 s (bands at 68 k-points) to 68 s (bands at 320 k-points) on 16 vCPUs (AMD EPYC), summing to 4.8 min.", "BoltzTraP2, band interpolation and Boltzmann transport, 3 runs (8 atoms, 10 bands): from 3 s (68 irreducible k-points) to 4 s (476 irreducible k-points) on 4 vCPUs (AMD EPYC), summing to 11 s.", "Together these used 78 vCPU-minutes."]}}